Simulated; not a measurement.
{"formula": "PbVO3Cl", "space_group": "Pnma", "property": "the gap and the moments in a hybrid functional", "method": {"name": "a hybrid functional, starting from the crystal as relaxed in r²SCAN+rVV10", "program": "dft", "settings": {"hybrid": "r2SCANh"}, "run_in": "r²SCANh", "as_run": ["The DFT code calculated the crystal as relaxed in r²SCAN+rVV10, with no atom moved, in r²SCANh, which has 10% exact exchange at every range, with the rest of exchange and correlation from r²SCAN."], "in_general": "Bands and any moments are made self-consistent in the hybrid from the ground state's magnetic order, with atoms held and without spin–orbit coupling. The less a crystal screens, the more exact exchange it needs. In our tests against 125 nonmagnetic solids' measured gaps, HSE06 was mostly nearer where PBE0 gave under 5 eV, which averaged 0.5 too wide. PBE0 was nearer above. Beyond 6.5 eV both fell short. The DFT code gives the levels and the moments, and our own scripts find the band edges among them.", "caveats": ["Spin–orbit coupling, which is left out, may narrow this gap. In our tests on 186 insulators with lead, pooled over methods from PBE and r²SCAN to hybrids and G₀W₀, it took 0.3 eV off the gap in the median, and up to 1.4."]}, "notes": ["The DFT code calculated the crystal as relaxed in r²SCAN+rVV10, with no atom moved, in r²SCANh, which has 10% exact exchange at every range, with the rest of exchange and correlation from r²SCAN."], "structure": {"cell": {"a": 10.026, "b": 5.247, "c": 7.093}, "sites": [["Pb", "4c", 0.1743, 0.25, 0.1051], ["V", "4c", 0.0287, 0.25, 0.5684], ["O", "4c", 0.1404, 0.25, 0.7313], ["O", "8d", 0.0894, 0.0061, 0.3875], ["Cl", "4c", 0.3951, 0.25, 0.4461]], "relaxed_in": "r²SCAN+rVV10", "starting_structure": "a measured one from the Crystallography Open Database"}, "values": {"band_gap_by_r²SCANh_in_eV": 3.01}, "notes_on_the_results": {"notes": ["Band gap (r²SCANh): 3.01 eV, indirect, from Γ to the zone-boundary point k = (0.5, 0, 0.5). The least direct gap is 3.12 eV, at Γ. Spin–orbit coupling, which is left out, may narrow this gap. In our tests on 186 insulators with lead, pooled over methods from PBE and r²SCAN to hybrids and G₀W₀, it took 0.3 eV off the gap in the median, and up to 1.4. r²SCAN+rVV10's own gap is 2.29 eV, and its least direct gap is 2.39 eV. Here k is in the reciprocal axes of the conventional cell."]}, "run_times": {"this_calculation": ["r²SCANh single point with band energies (24 atoms, 32 k-points, bands at 1 k-point): 40 s on 16 vCPUs (AMD EPYC)."]}}